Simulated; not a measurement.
{"formula": "Ti2InC", "space_group": "P6_3/mmc", "property": "relaxed structure and ground state", "method": {"name": "optB86b-vdW", "program": "VASP 6.6.1", "in_general": "The crystal is relaxed with density functional theory in VASP, a plane-wave PAW code, using optB86b-vdW, a nonlocal van der Waals functional, with spin. DFT starts from a learned potential's guess (PET-MAD or PET-OMat) where that lies near the starting structure, and from the starting structure too where the guess goes far. A few collinear magnetic orders are tried wherever a moment survives, and the relaxation keeps the starting symmetry unless such an order lowers it. All this is at 0 K, for perfectly ordered crystals, without zero-point energy, spin–orbit coupling or a Hubbard U. VASP gives the energies, forces and stresses, and our own optimiser moves the atoms and the cell, with the stress corrected for the finite cutoff."}, "values": {"volume_Å3_per_atom": 14.88, "density_g_per_cm3": 6.21, "formation_energy_eV_per_atom": -0.742, "band_gap_eV": 0.0, "magnetic_order": "none"}, "structure": {"cell": {"a": 3.126, "c": 14.072}, "sites": [["Ti", "4f", "1/3", "2/3", 0.5788], ["In", "2c", "1/3", "2/3", 0.25], ["C", "2a", 0, 0, 0]], "relaxed_in": "optB86b-vdW", "starting_structure": "a calculated one from the Materials Project", "before_relaxation": {"space_group": "P6_3/mmc", "cell": {"a": 3.136, "c": 14.131}, "sites": [["Ti", "4f", "1/3", "2/3", 0.5788], ["In", "2c", "1/3", "2/3", 0.25], ["C", "2a", 0, 0, 0]]}}, "notes_on_the_results": {"notes": ["Relaxed Ti₂InC: space group P6_3/mmc, 8 atoms in the primitive cell, 14.88 Å³ per atom, 6.21 g/cm³", "Neighbours: Ti has 3 C at 2.12 Å, 9 Ti (3 at 2.86 and 6 at 3.13 Å) and 3 In at 3.01 Å. In has 6 Ti at 3.01 Å and 6 In at 3.13 Å [anticuboctahedron]. C has 6 Ti at 2.12 Å [CTi₆ octahedron, angles 85 to 95°].", "Formation energy: −0.742 eV per atom, from ω-Ti (space group P6/mmm; optB86b-vdW puts this form 11 meV per atom lower than hcp Ti), tetragonal In (space group I4/mmm) and graphite (space group P6_3/mmc).", "Magnetism: no moments. No lower state came from starting with parallel spins.", "Band gap (optB86b-vdW): none, so it is a metal. Its electrons could fill whole bands, but these overlap the next by at least 1.65 eV. The density of states at the Fermi level, averaged over about 0.1 eV, is 0.30 per eV per atom."]}, "run_times": {"this_calculation": ["VASP, optB86b-vdW single point, 4 runs (8 atoms): from 50 s (72 k-points, spin-polarised, light settings) to 2.1 min (507 k-points) on 16 vCPUs, summing to 5.4 min.", "The learned potential PET-OMat, finite-difference Hessian to precondition DFT's relaxation (8 atoms): 9 s on 4 vCPUs (AMD EPYC).", "VASP, optB86b-vdW relaxation (8 atoms, 300 k-points, 3 steps): 2.5 min on 16 vCPUs (AMD EPYC).", "VASP, optB86b-vdW single point with band energies (8 atoms, 507 k-points, bands at 114 k-points): 3.3 min on 16 vCPUs (AMD EPYC).", "Together these used 3.0 vCPU-hours."]}}